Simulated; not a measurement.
{"formula": "K3Cu2PdBr9", "space_group": "P-3m1", "property": "Bader charges", "method": {"name": "r²SCAN+U+rVV10 (U = 3 eV on Cu), with Bader's analysis of the density", "program": "our DFT code", "known_error": "In our tests on over 100 crystals, our DFT code's and VASP's mean charges of an element differed by 0.01 e in the median, and by about 0.3 e at most, in perchlorates, where our DFT code's match a calculation with all the electrons."}, "notes": ["Sites are numbered by element in the order of the structure's list, and are given only where an element's atoms differ by 0.05 e or more.", "A Bader charge is not an oxidation state: in a salt it's usually smaller, and in an alloy it also counts how the atoms share the space.", "Our own script averages the atoms' charges, and gives any maximum of the density on a bond between two like atoms of a non-metal or metalloid to those atoms.", "Electrons between the atoms, as in an electride, count as an atom's unless the density has a maximum there."], "caution": "The crystal's structure or ground state is in some doubt; see the notes after the results.", "values": {"mean_charges_e": {"K": 0.88, "Cu": 0.68, "Pd": 0.61, "Br": -0.51}, "charges_of_unlike_sites_e": {"Br1": -0.58, "Br2": -0.48}, "mean_basin_volumes_Å3": {"K": 22.3, "Cu": 11.8, "Pd": 15.2, "Br": 32.8}}, "structure": {"cell": {"a": 7.244, "c": 8.811}, "sites": [["K", "1a", 0, 0, 0], ["K", "2d", "1/3", "2/3", 0.3236], ["Cu", "2d", "1/3", "2/3", 0.8404], ["Pd", "1b", 0, 0, 0.5], ["Br", "3e", 0.5, 0, 0], ["Br", "6i", 0.1659, 0.8341, 0.6658]], "relaxed_in": "r²SCAN+U+rVV10 (U = 3 eV on Cu)", "starting_structure": "a calculated one from the Alexandria database"}, "ground_state": {"method": "r²SCAN+U+rVV10", "program": "our DFT code", "energy_above_hull_meV_per_atom": 26, "magnetic_order": "none"}, "notes_on_the_results": {"notes": ["The remaining notes are on the crystal's structure and ground state.", "The crystal comes out as a metal with its U, which suits insulators: a U favours moments, and an order of charges or orbitals that would open a gap can be missed."]}, "run_times": {"this_property": ["Our DFT code, r²SCAN+U+rVV10 single point with Bader charges (15 atoms, 288 k-points): 23 s on 16 vCPUs (Intel Xeon)."]}}